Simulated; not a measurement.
{"property": "capture of carriers at a defect's level", "host": "diamond", "formula": "C", "space_group": "Fd-3m", "defect": "Sn on a site of C next to an interstitial C", "symbol": "Sn_C–C_i", "level": "(+1/0)", "series": ["Capture at the levels of Sn_C–C_i in diamond", "Capture at the (+1/0) level of Sn_C in diamond, alone and with a neighbouring defect", "Capture at the (+1/0) level of C_i in diamond, alone and with a neighbouring defect"], "method": "Every value is calculated by DFT, and not measured, in our plane-wave PAW DFT code. Each is under its method's name: the screened hybrid HSE06; DD-r²SCAN, which is r²SCAN with a share of 1/ε∞ = 0.173 of unscreened exact exchange; the middle-range hybrid HISS; or plain r²SCAN, whose gap is too narrow. The cell has 216 sites, on r²SCAN's lattice, with a shifted 2×2×2 k-mesh and smooth cutoffs centred on 390 eV (HSE06, DD-r²SCAN, HISS and r²SCAN). Each charge's start came from a search of many sites, shapes and spins in r²SCAN and HSE06, on an earlier build, or from further HSE06 relaxations that bettered it. HSE06 relaxed those starts. To find two states that a downhill path joins, one charge's structure is then given the other charge and relaxed. Each method relaxed both states at those spins, and followed each along the line through the minima, with closed shells kept unpolarised. Lower electronic states were searched for at both minima's structures, and not at the other points. The points take a looser SCF tolerance than the default, which moved a test's energy by under 0.2 meV. Where the carrier leaves its orbital on the defect, the difference of the two curves is extended as a straight line. Levels have Kumagai and Oba's correction (Phys. Rev. B 89, 195205), and count from that method's own band edges. Cross-sections follow Alkauskas, Yan and Van de Walle (Phys. Rev. B 90, 075202), on each method's anharmonic curves. All take HSE06's electron–phonon coupling with the bands within 26 meV of the edge, uncorrected for the cell's charge, and a point charge's Sommerfeld factor at HSE06's harmonic mean mass. That analysis is by our own code. There is no spin–orbit coupling, dispersion term, vibrational entropy or narrowing of the gap by vibrations.", "lab_check": {"result": "This kind missed most of the marks that were set before it was compared with measurements. Only its levels passed. The figures are HSE06's, mostly for Si, Ge and GaN, and no gate oxide or silicon nitride was checked.", "levels": "Passed in HSE06 and DD-r²SCAN, and missed in the other two. 55 of 57 were found, and missed by 0.13 eV on average (10% of the gap), and by up to 0.67. DD-r²SCAN's missed by 0.13, HISS's by 0.18 and r²SCAN's by 0.28. Differences within a host missed by 0.14 eV, which is 90% of their mean size, though those over 0.2 eV had the right sign in 93% of pairs. The only three in oxides (Ga₂O₃ and ZnO) were all about 0.4 eV too shallow (34 to 71% of their depth). HSE06's gaps of GaN and AlN are 8% too narrow, and the other hybrids' 5 to 16% too wide. Oxides' gaps may be further off.", "relaxation_energies": "Missed. 20 were too large by 0.17 eV on average (53% of the measured mean), as an offset and not a factor, and the other hybrids' were larger still. In GaN about 0.07 eV of that comes from how the measured ones are defined. Changes within a host were good to 28%, and those over 0.1 eV had the right sign in 96% of pairs. Ten phonon energies were 37% too low, largely as they leave out the ions beyond the cell.", "light": "Missed. All 16 energies were too low, by 0.45 eV on average (17%; DD-r²SCAN's missed by 12% and HISS's by 11%) and by up to 1.3 in ZnO, though changes over 0.2 eV within a host all had the right sign. Ten widths in GaN were within 11% on average, but their order was unreliable.", "cross_sections": "Missed badly. 30 of 44 got a value. The 16 that release under three times their relaxation energy were off by a median factor of 10, and by up to 10⁵. The other 14 were off by a median factor of about 6,000, and by up to 10¹⁰ or more, nearly all too low, as were all 7 at attractive centres.", "barriers": "Missed. The cross-sections' own had a value for only 11, which missed by 0.02 eV on average, or as much as their size. Of the 16 classical barriers on the curves, 8 were under 0.1 eV, and the rest were 0.12 to 2.3 eV. So a high barrier or a small cross-section here doesn't show that the real capture is slow."}, "known_error": "A random sample, of 69 levels of 25 defects, was repeated in HSE06 in a cell about twice as large, at one k-point. In gaps over 2 eV the levels moved by 0.3% of the gap on average, the relaxation energies by 1.5% of their mean and the barriers by 5% of theirs. In narrower gaps those were 1.3%, 7% and 27%, the last mostly in a few cases. Cross-sections typically moved under twofold, but at worst by over 10⁵ (in Ge). By the later, fuller set of those repeats, about one in nine distances between the minima, and one in seven Huang–Rhys factors, moved by 10% or more. Searching 26 crossings in all coordinates changed their barriers by about 20% of their mean, and lowered 5 by over 0.1 eV. In a small cell, VASP's HSE06 repeated 172 sums of the two relaxation energies to 0.3% of their mean in the wider gaps, and to 0.5% in the narrower. In one more it ended in another electronic state, and was 55% higher. A barrier that rests on an extended curve is rough. Searching 61 defects again, with three times the random moves, found a lower state at 7 of their 183 stable charges (4%).", "definitions": "Q is the mass-weighted distance along the straight line from the higher charge's minimum (x = 0) to the lower's (x = 1). A charge's relaxation energy is its energy at the other's structure above its own minimum. Its phonon energy is from the cell's curvature along Q about that minimum, and its Huang–Rhys factor counts the phonons in its relaxation. A barrier on the curves is the least classical energy at which the two states meet, with the carrier at its band's edge. Tunnelling or a crossing off the line can make a real activation energy far lower, and a repulsive centre's field adds to it. Marcus's is (released − λ)²/4λ, for the mean relaxation energy λ, where the two are within twofold. A capture is inverted if it releases more than the final charge's relaxation energy. Light's energies are vertical ones, between the level and that band's edge. They're given where they lie in the gap and both charges keep the carrier on the defect, and don't show that it glows. A width is at half height, for a Gaussian. It takes one vibration along the line for all those in the cell, and so is narrower than they would give wherever soft and stiff ones both take part. A cross-section is for direct capture by many phonons alone, into one final structure, and is the coefficient over √(3kT/m), with the density-of-states mass. It leaves out capture through excited or hydrogen-like states, other vibrations, Auger capture and light, so a real one can be far larger. The carrier is taken to be in its band, though many oxides trap holes by themselves. A host's atom between the sites, with an empty site beside it, has sometimes just swung aside by about 1 Å, with its bonds whole. A small v is a vacancy.", "notes_with_values_in_HSE06_unless_they_name_another_method": ["Some of these results are doubtful; see the notes after them."], "band_gap_eV": {"HSE06": 5.29, "DD-r²SCAN": 5.59, "HISS": 6.02, "r²SCAN": 4.36}, "level_above_valence_band_eV": {"HSE06": 1.15, "DD-r²SCAN": 1.16, "HISS": 1.29, "r²SCAN": 0.72}, "distance_between_the_minima_u½Å": {"HSE06": 0.89, "DD-r²SCAN": 0.9, "HISS": 1.1, "r²SCAN": 0.71}, "longest_move_of_an_atom_Å": {"HSE06": 0.1, "DD-r²SCAN": 0.11, "HISS": 0.12, "r²SCAN": 0.09}, "states": [{"charge": 1, "net_spin_μB": 1, "structure_in_HSE06": "One Sn lies on a 4-fold site of C, with 5 C at 1.89 to 2.24 Å. One C lies 0.73 Å from a 4-fold site of C, with 3 C at 1.31 to 1.36 Å. Those two atoms are 2.74 Å apart. Of the host's other atoms, these have drawn apart: C–C from 1.54 to 2.40 Å.", "relaxation_energy_eV": {"HSE06": 0.25, "DD-r²SCAN": 0.27, "HISS": 0.33, "r²SCAN": 0.2}, "phonon_energy_meV": {"HSE06": 51, "DD-r²SCAN": 54, "HISS": 49, "r²SCAN": 59}, "Huang_Rhys_factor": {"HSE06": 4.9, "DD-r²SCAN": 5.1, "HISS": 6.9, "r²SCAN": 3.4}}, {"charge": 0, "net_spin_μB": 0, "structure_in_HSE06": "One Sn lies on a 4-fold site of C, with 5 C at 1.90 to 2.30 Å. One C lies 0.70 Å from a 4-fold site of C, with 3 C at 1.32 to 1.38 Å. Those two atoms are 2.61 Å apart. Of the host's other atoms, these have drawn apart: C–C from 1.54 to 2.34 Å and C–C from 1.54 to 2.17 Å.", "relaxation_energy_eV": {"HSE06": 0.42, "DD-r²SCAN": 0.44, "HISS": 0.64, "r²SCAN": 0.28}, "phonon_energy_meV": {"HSE06": 66, "DD-r²SCAN": 67, "HISS": 66, "r²SCAN": 68}, "Huang_Rhys_factor": {"HSE06": 6.4, "DD-r²SCAN": 6.5, "HISS": 9.6, "r²SCAN": 4.1}}], "electron_capture": {"reaction": "Sn_C–C_i(+1) + e⁻ → Sn_C–C_i(0)", "centre": "attractive", "energy_released_eV": {"HSE06": 4.15, "DD-r²SCAN": 4.42, "HISS": 4.73, "r²SCAN": 3.64}, "barrier_rests_on_an_extended_curve_in": "HSE06, DD-r²SCAN, HISS and r²SCAN", "barrier_on_the_curves_eV": {"HSE06": "over 2.5", "DD-r²SCAN": "over 2.5", "HISS": "over 2.5", "r²SCAN": "over 2.5"}, "Marcus's_barrier_eV": {"HSE06": "over 2.5", "DD-r²SCAN": "over 2.5", "HISS": "over 2.5", "r²SCAN": "over 2.5"}, "emitted_light_eV": {"HSE06": 3.73, "DD-r²SCAN": 3.99, "HISS": 4.09, "r²SCAN": 3.36}, "its_width_at_0_K_eV": {"HSE06": 0.45, "DD-r²SCAN": 0.46, "HISS": 0.57, "r²SCAN": 0.36}, "absorbed_light_that_frees_the_carrier_eV": {"HSE06": 4.4, "DD-r²SCAN": 4.7, "HISS": 5.06, "r²SCAN": 3.84}, "doubts_on_the_cross_section": "In HSE06 the capture releases over three times its relaxation energy, where one vibration gives far too little, and other routes usually take over. An attractive centre often captures much faster through its hydrogen-like states.", "direct_multiphonon_cross_section_at_300_K_cm²": {"HSE06": "under 1e-24", "DD-r²SCAN": "under 1e-24", "HISS": "under 1e-24", "r²SCAN": "under 1e-24"}, "in_HSE06": {"coupling_eV_per_u½Å": 0.023, "coupling_taken_at": "Sn_C–C_i(0)", "Sommerfeld_factor_at_300_K": 17.0}}, "hole_capture": {"reaction": "Sn_C–C_i(0) + h⁺ → Sn_C–C_i(+1)", "centre": "neutral", "energy_released_eV": {"HSE06": 1.15, "DD-r²SCAN": 1.16, "HISS": 1.29, "r²SCAN": 0.72}, "barrier_on_the_curves_eV": {"HSE06": "not found, as the level stops moving", "DD-r²SCAN": "not found, as the level stops moving", "HISS": "not found, as the level stops moving"}, "Marcus's_barrier_eV": {"HSE06": 0.48, "DD-r²SCAN": 0.46, "HISS": 0.33, "r²SCAN": 0.24}, "emitted_light_eV": {"HSE06": 0.89, "DD-r²SCAN": 0.89, "HISS": 0.96, "r²SCAN": 0.52}, "its_width_at_0_K_eV": {"HSE06": 0.24, "DD-r²SCAN": 0.26, "HISS": 0.26, "r²SCAN": 0.24}, "absorbed_light_that_frees_the_carrier_eV": {"HSE06": 1.57, "DD-r²SCAN": 1.6, "HISS": 1.93, "r²SCAN": 1.0}, "direct_multiphonon_cross_section_at_300_K_cm²": {"r²SCAN": 2.7e-17}, "in_HSE06": {"coupling_eV_per_u½Å": 0.12, "coupling_taken_at": "Sn_C–C_i(+1)", "Sommerfeld_factor_at_300_K": 1.0}}, "agreement_between_methods": {"the_level_lies": {"in the gap's lower half": "HSE06, DD-r²SCAN, HISS and r²SCAN"}, "the_electron's_capture_is": {"inverted": "HSE06, DD-r²SCAN, HISS and r²SCAN"}, "the_hole's_capture_is": {"inverted": "HSE06, DD-r²SCAN, HISS and r²SCAN"}, "range_of_λ_among_the_hybrids_as_percent_of_its_mean": 38}, "atoms_in_HSE06": {"orbital_that_takes_the_carrier": "By Löwdin's projections at x = 0.5 and one k-point, which can make like atoms differ, it has 42% on C2 (mostly p), 19% on C4 (mostly p) and 8% on C7 (mostly p), and 3% on the half of the atoms that is furthest from the defect.", "columns": "atom | place at x = 0, in Å from the defect's middle | move to x = 1, in Å | moments at x = 0 and 1, in μB", "nearest_atoms": ["C1 | -0.94 0.36 -0.93 | 0.07 -0.01 0.07 | 0.45 0.42", "Sn1 | 0.94 -0.36 0.93 | -0.02 0.02 -0.02 | 0.01 -0.05", "C2 | -0.61 -0.87 -0.61 | -0.05 -0.07 -0.05 | 0.06 -0.32", "C3 | -1.82 0.80 -1.82 | 0.05 -0.01 0.05 | 0.06 0.04", "C4 | -0.08 0.99 -0.08 | 0.06 0.06 0.06 | 0.05 -0.07", "C5 | 2.12 -1.44 -0.07 | -0.01 0.00 0.00 | 0.00 -0.01", "C6 | -0.07 -1.44 2.12 | 0.00 0.00 -0.01 | 0.00 -0.01", "C7 | 2.05 0.74 2.05 | 0.01 -0.01 0.01 | 0.00 -0.04", "C8 | -1.65 -1.41 0.24 | -0.03 -0.03 -0.03 | 0.04 0.00", "C9 | 0.24 -1.41 -1.65 | -0.03 -0.03 -0.03 | 0.04 0.00", "C10 | -0.82 1.58 1.05 | 0.00 0.04 0.00 | 0.03 0.02", "C11 | -2.55 -2.17 -0.76 | -0.02 -0.03 0.01 | 0.00 -0.03", "C12 | -0.76 -2.17 -2.55 | 0.01 -0.03 -0.02 | 0.00 -0.03"]}, "curves_in_HSE06": {"columns": "x | Q in u½Å | the cell's energy in eV above its own minimum, of Sn_C–C_i(+1) | of Sn_C–C_i(0). Brackets mark a point that the curve leaves out, as one charge's electrons are changing their state there or before it, and a dash one that wasn't obtained.", "points": ["-2.85 | -2.54 | 2.639 | –", "-2.19 | -1.96 | 1.438 | –", "-1.50 | -1.34 | 0.628 | (2.251)", "-0.75 | -0.67 | 0.145 | 1.316", "0.00 | 0.00 | 0.000 | 0.422", "0.25 | 0.22 | 0.016 | 0.236", "0.50 | 0.45 | 0.063 | 0.104", "0.75 | 0.67 | 0.142 | 0.026", "1.00 | 0.89 | 0.253 | 0.000", "1.58 | 1.41 | 0.647 | 0.139", "2.20 | 1.97 | (1.124) | 0.603", "2.82 | 2.52 | (2.059) | 1.405", "3.47 | 3.10 | (3.395) | 2.602"]}, "host_crystal": {"primitive_cell_Å": ["0.0000 1.7799 -1.7799", "-1.7799 -1.7799 0.0000", "0.0000 1.7799 1.7799"], "supercell_matrix": [[-3, 0, 3], [-3, 0, -3], [-3, -6, -3]], "nearest_image_Å": 10.7, "means_over_directions_in_r²SCAN": {"optical_permittivity": 5.78, "static_permittivity": 5.78}, "masses_of_one_band_and_valley_in_HSE06": {"electron": {"density_of_states": 0.48, "harmonic_mean": 0.37}, "hole": {"density_of_states": 0.61, "harmonic_mean": 0.33}}}, "notes_on_the_results": {"notes_with_values_in_HSE06_unless_they_name_another_method": ["In the search for starts Sn_C–C_i(0) had another spin within 0.1 eV, so its spin is undecided.", "In r²SCAN the search's lowest Sn_C–C_i(0) had a net spin of 2 μB, but that method's values here are at HSE06's spin.", "Sn_C–C_i(0) has opposed moments, and may be a broken-symmetry stand-in for its true spin state.", "In HSE06, DD-r²SCAN and HISS the level stops moving along the line before it reaches the valence band. An excited state, which an extended curve may follow, or other motions could still take it there, so this doesn't show that holes are captured slowly."]}, "run_times": ["HSE06 relaxation and search for lower electronic states in our DFT code, 3 runs (217 atoms): 26 to 28 s each on one H100.", "HSE06 in our DFT code: both charges' relaxations, the points of both curves, and the searches for lower electronic states (217 atoms): 218 s on one H100.", "HSE06 relaxation of the perfect supercell, and band edges in the primitive cell, in our DFT code (216 atoms): 9 s on one H200.", "HSE06 electron–phonon couplings with the band edges in our DFT code (217 atoms): 118 s on one H100.", "DD-r²SCAN in our DFT code: both charges' relaxations, the points of both curves, and the searches for lower electronic states (217 atoms): 239 s on one H100.", "DD-r²SCAN relaxation of the perfect supercell, and band edges in the primitive cell, in our DFT code (216 atoms): 15 s on one H200.", "HISS in our DFT code: both charges' relaxations, the points of both curves, and the searches for lower electronic states (217 atoms): 317 s on one H100.", "HISS relaxation of the perfect supercell, and band edges in the primitive cell, in our DFT code (216 atoms): 27 s on one H200.", "r²SCAN in our DFT code: both charges' relaxations, the points of both curves, and the searches for lower electronic states (217 atoms): 1,714 s on 32 vCPUs (AMD EPYC 9755).", "r²SCAN relaxation of the perfect supercell, and band edges in the primitive cell, in our DFT code (216 atoms): 27 s on 32 vCPUs (Intel Xeon)."]}